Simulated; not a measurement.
{"formula": "K5ScO4", "space_group": "Pmmn", "property": "phonon spectrum", "method": {"name": "harmonic phonons by finite displacements in r²SCAN", "program": "The DFT code for the forces and phonopy 4.13 for the interpolation, with our own scripts for the force constants and sums", "known_error": "In our tests of r²SCAN on insulators without moments, the highest optical frequency at Γ, without any longitudinal shift, was typically 1.3% from the measured one (91 crystals) and the entropy at 298 K 1.2% (62), with nine in ten within about 6 and 4%, but one soft polar mode was 30% too low."}, "notes": ["The force constants are from frozen waves at 8 distinct wavevectors, on a superlattice that is at least 12 Å across.", "The LO–TO splitting is from Born charges and ε∞ found by perturbation theory with r²SCAN.", "The optical frequencies at Γ are without the shift of the longitudinal modes.", "The sums over the modes are given whether or not the crystal survives to each temperature, and leave out anharmonicity and thermal expansion.", "An instability between the calculated wavevectors could be missed, as could a weak one to a uniform strain.", "The Debye temperature is that of a Debye spectrum with the same mean frequency, and can lie far from the usual one, which rests on the sound waves.", "The dispersion's lines are in the reciprocal axes of the conventional cell, and run from Γ up to the wave that doubles the primitive cell. A point with * is interpolated, which is least sure for the lowest branches, and can make a real mode imaginary. At ζ = 0 the longitudinal modes have their shift for that direction.", "Wavevectors q are in the reciprocal axes of the conventional cell.", "The remaining notes are on the crystal's structure and ground state.", "The gap in r²SCAN is typically 20 to 30% too narrow, by our tests."], "structure": {"origin_choice": 2, "cell": {"a": 8.004, "b": 8.34, "c": 6.2}, "sites": [["K", "2a", 0.25, 0.25, 0.1679], ["K", "8g", 0.0147, 0.5604, 0.2605], ["Sc", "2b", 0.25, 0.75, 0.7857], ["O", "4e", 0.25, 0.546, 0.9602], ["O", "4f", 0.5372, 0.25, 0.3856]], "relaxed_in": "r²SCAN", "starting_structure": "a calculated one from the Alexandria database"}, "values": {"has_imaginary_modes": false, "highest_frequency_cm-1": 580, "optical_frequencies_at_gamma_cm-1": [54, 66, 69, 88, 91, 93, 94, 95, 96, 107, 113, 116, 118, 123, 125, 127, 142, 152, 153, 153, 153, 154, 169, 172, 178, 178, 181, 184, 191, 197, 207, 211, 211, 213, 215, 224, 228, 229, 231, 264, 281, 289, 311, 312, 316, 317, 320, 336, 343, 485, 490, 498, 510, 515, 524, 566, 571], "highest_longitudinal_frequency_at_gamma_cm-1": 580, "frequencies_at_zone_boundary_cm-1": {"q = (0, 0, 1/2)": [22, 47, 63, 64, 66, 67, 71, 80, 95, 98, 98, 112, 119, 119, 122, 124, 129, 132, 136, 138, 142, 148, 148, 152, 153, 159, 160, 160, 166, 178, 191, 193, 201, 206, 212, 212, 212, 216, 221, 222, 232, 243, 273, 279, 292, 293, 307, 314, 322, 333, 354, 364, 484, 496, 504, 512, 525, 546, 570, 573], "q = (0, 1/2, 1/2)": [36, 36, 79, 79, 83, 83, 91, 91, 94, 94, 102, 102, 112, 112, 121, 121, 122, 122, 135, 135, 141, 141, 154, 154, 156, 156, 166, 166, 175, 175, 185, 185, 201, 201, 207, 207, 218, 218, 225, 225, 238, 238, 266, 266, 291, 291, 317, 317, 339, 339, 348, 348, 504, 504, 512, 512, 526, 526, 569, 569], "q = (1/2, 0, 0)": [43, 43, 45, 45, 68, 68, 83, 83, 90, 90, 107, 107, 107, 107, 124, 124, 133, 133, 136, 136, 150, 150, 155, 155, 164, 164, 175, 175, 178, 178, 184, 184, 203, 203, 210, 210, 214, 214, 230, 230, 247, 247, 288, 288, 290, 290, 296, 296, 331, 331, 338, 338, 490, 490, 500, 500, 564, 564, 569, 569], "q = (0, 1/2, 0)": [46, 46, 50, 50, 83, 83, 90, 90, 96, 96, 102, 102, 104, 104, 110, 110, 127, 127, 129, 129, 140, 140, 151, 151, 160, 160, 171, 171, 175, 175, 202, 202, 203, 203, 211, 211, 224, 224, 231, 231, 238, 238, 278, 278, 300, 300, 302, 302, 334, 334, 340, 340, 488, 488, 511, 511, 554, 554, 568, 568], "q = (1/2, 0, 1/2)": [47, 47, 65, 65, 73, 73, 81, 81, 88, 88, 121, 121, 122, 122, 126, 126, 136, 136, 139, 139, 141, 141, 150, 150, 160, 160, 164, 164, 178, 178, 188, 188, 191, 191, 209, 209, 213, 213, 231, 231, 236, 236, 267, 267, 300, 300, 308, 308, 330, 330, 351, 351, 494, 494, 502, 502, 544, 544, 570, 570], "q = (1/2, 1/2, 0)": [54, 54, 63, 63, 68, 68, 78, 78, 92, 92, 102, 102, 117, 117, 123, 123, 129, 129, 135, 135, 144, 144, 152, 152, 163, 163, 173, 173, 181, 181, 197, 197, 203, 203, 213, 213, 217, 217, 229, 229, 234, 234, 279, 279, 284, 284, 315, 315, 326, 326, 352, 352, 485, 485, 492, 492, 567, 567, 573, 573], "q = (1/2, 1/2, 1/2)": [71, 71, 81, 81, 88, 88, 95, 95, 95, 95, 103, 103, 106, 106, 115, 115, 126, 126, 132, 132, 141, 141, 152, 152, 154, 154, 167, 167, 182, 182, 191, 191, 194, 194, 212, 212, 217, 217, 235, 235, 235, 235, 270, 270, 290, 290, 320, 320, 324, 324, 343, 343, 510, 510, 510, 510, 533, 533, 567, 567]}, "dispersion_cm-1": {"(ζ, 0, 0)": {"ζ = 0": [0, 0, 0, 54, 66, 69, 88, 91, 93, 94, 95, 96, 107, 113, 116, 118, 123, 126, 127, 142, 152, 153, 153, 153, 159, 169, 172, 178, 178, 181, 184, 191, 197, 207, 211, 211, 215, 219, 224, 229, 231, 261, 264, 281, 289, 311, 316, 317, 320, 330, 336, 343, 485, 490, 510, 515, 524, 566, 571, 580], "ζ = 1/4*": [17, 24, 47, 52, 67, 68, 76, 87, 88, 99, 100, 103, 106, 117, 119, 122, 127, 131, 133, 134, 151, 152, 154, 155, 162, 164, 170, 177, 180, 182, 183, 190, 192, 205, 210, 212, 213, 221, 227, 231, 238, 252, 272, 285, 288, 305, 307, 309, 321, 333, 339, 340, 489, 489, 497, 511, 544, 566, 570, 577], "ζ = 1/2": [43, 43, 45, 45, 68, 68, 83, 83, 90, 90, 107, 107, 107, 107, 124, 124, 133, 133, 136, 136, 150, 150, 155, 155, 164, 164, 175, 175, 178, 178, 184, 184, 203, 203, 210, 210, 214, 214, 230, 230, 247, 247, 288, 288, 290, 290, 296, 296, 331, 331, 338, 338, 490, 490, 500, 500, 564, 564, 569, 569]}, "(0, ζ, 0)": {"ζ = 0": [0, 0, 0, 54, 66, 74, 88, 91, 93, 94, 95, 95, 111, 113, 116, 118, 123, 125, 127, 142, 152, 153, 153, 153, 154, 169, 172, 178, 178, 181, 184, 191, 206, 207, 211, 213, 215, 224, 228, 229, 231, 256, 264, 281, 289, 312, 316, 317, 320, 323, 336, 343, 490, 498, 510, 515, 524, 566, 569, 571], "ζ = 1/4*": [24, 24, 52, 61, 69, 71, 85, 86, 93, 97, 99, 104, 110, 112, 113, 115, 116, 120, 134, 140, 143, 148, 151, 157, 165, 166, 167, 169, 171, 175, 194, 202, 206, 208, 208, 210, 224, 224, 227, 230, 231, 249, 268, 288, 293, 297, 309, 314, 328, 330, 337, 342, 489, 495, 501, 520, 535, 565, 567, 570], "ζ = 1/2": [46, 46, 50, 50, 83, 83, 90, 90, 96, 96, 102, 102, 104, 104, 110, 110, 127, 127, 129, 129, 140, 140, 151, 151, 160, 160, 171, 171, 175, 175, 202, 202, 203, 203, 211, 211, 224, 224, 231, 231, 238, 238, 278, 278, 300, 300, 302, 302, 334, 334, 340, 340, 488, 488, 511, 511, 554, 554, 568, 568]}, "(0, 0, ζ)": {"ζ = 0": [0, 0, 0, 54, 66, 69, 88, 91, 93, 94, 95, 95, 107, 113, 116, 118, 123, 125, 127, 142, 152, 153, 153, 154, 158, 169, 172, 178, 181, 184, 184, 197, 207, 211, 211, 213, 215, 223, 224, 228, 229, 231, 264, 281, 289, 311, 312, 316, 317, 336, 343, 347, 485, 490, 498, 515, 524, 566, 571, 575], "ζ = 1/4*": [14, 29, 59, 65, 68, 77, 77, 78, 85, 86, 101, 107, 109, 111, 117, 123, 127, 130, 131, 141, 147, 147, 150, 161, 161, 162, 168, 169, 170, 185, 188, 196, 199, 205, 212, 212, 216, 217, 222, 224, 234, 235, 269, 283, 284, 298, 308, 317, 332, 340, 341, 352, 484, 497, 505, 510, 518, 558, 570, 575], "ζ = 1/2": [22, 47, 63, 64, 66, 67, 71, 80, 95, 98, 98, 112, 119, 119, 122, 124, 129, 132, 136, 138, 142, 148, 148, 152, 153, 159, 160, 160, 166, 178, 191, 193, 201, 206, 212, 212, 212, 216, 221, 222, 232, 243, 273, 279, 292, 293, 307, 314, 322, 333, 354, 364, 484, 496, 504, 512, 525, 546, 570, 573]}}, "density_of_states": {"bin_width_cm-1": 40, "percent_of_modes": [1, 9, 14, 17, 13, 15, 3, 7, 7, 0, 0, 0, 7, 3, 4]}, "mean_frequency_cm-1": 224, "mean_frequency_by_element_cm-1": {"K": 136, "Sc": 307, "O": 313}, "debye_temperature_of_the_mean_frequency_K": 430, "widest_gap_cm-1": 120, "branch_groups": [{"branches": 52, "range_cm-1": [0, 364], "kinetic_energy_percent": {"K": 58, "O": 35}}, {"branches": 8, "range_cm-1": [484, 580], "kinetic_energy_percent": {"O": 71, "Sc": 29}}], "zero_point_energy_meV_per_atom": 41.6, "vibrational_free_energy_meV_per_atom": {"50 K": 41, "100 K": 38, "200 K": 22, "298 K": -4, "600 K": -125, "1000 K": -343}, "vibrational_entropy_J_per_K_mol_atoms": {"50 K": 3.0, "100 K": 9.6, "200 K": 21.1, "298 K": 29.5, "600 K": 45.8, "1000 K": 58.3}, "isochoric_heat_capacity_J_per_K_mol_atoms": {"50 K": 6.0, "100 K": 13.2, "200 K": 19.7, "298 K": 22.1, "600 K": 24.1, "1000 K": 24.6}, "isochoric_specific_heat_at_298_K_J_per_g_K": 0.726, "mean_on_site_force_constant_N_per_m": {"K": 50, "Sc": 332, "O": 111}, "rms_displacement_along_one_axis_at_298_K_Å": {"K": 0.142, "Sc": 0.105, "O": 0.13}, "rms_displacement_along_one_axis_at_0_K_Å": {"K": 0.062, "Sc": 0.046, "O": 0.068}, "rms_displacement_by_axis_at_298_K_Å": {"K": {"a": 0.156, "b": 0.131, "c": 0.137}, "Sc": {"a": 0.112, "b": 0.104, "c": 0.1}, "O": {"a": 0.134, "b": 0.129, "c": 0.127}}}, "ground_state": {"method": "r²SCAN", "program": "dft", "energy_above_hull_meV_per_atom": 14, "magnetic_order": "none"}, "notes_on_the_results": {"notes": ["The zone's boundary is listed only where a wave doubles the cell. The softest mode there has 67% of its kinetic energy on K, 20% on O and 13% on Sc, and moves the atoms mostly along a.", "The remaining notes are on the crystal's structure and ground state.", "The crystal lies 14 meV per atom above another structure of this formula, one built by analogy with a form of K₅FeO₄, in space group Pbca."]}, "run_times": {"this_property": ["r²SCAN single point (20 atoms, 64 k-points): 46 s on 4 vCPUs (Intel Xeon).", "r²SCAN single point, 79 runs: from 8 s (20 atoms, 64 k-points) to 95 s (40 atoms, 32 k-points) on 16 vCPUs, summing to 49 min.", "r²SCAN DFPT permittivity and Born charges with their ground state (20 atoms, 48 k-points, further k-points of its own for the field's response): 29 s on 16 vCPUs (Intel Xeon).", "phonopy, phonon spectrum and thermal properties from given force constants (20 atoms): 3 s on 4 vCPUs (AMD EPYC).", "phonopy, phonon density of states from given force constants (20 atoms): 2 s on 4 vCPUs (AMD EPYC).", "phonopy, phonon dispersion from given force constants (20 atoms): 1 s on 4 vCPUs (AMD EPYC).", "Together these used 13 vCPU-hours."]}}